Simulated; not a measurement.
{"material": "amorphous Si₇₉N₁₁H₁₀ at 2.283 g/cm³", "nominal_atomic_percent": {"H": 10.0, "N": 11.0, "Si": 79.0}, "how_its_cells_were_made": "Learned potentials (NEPs) cooled 6 melts of about 105 atoms (starting temperature 2500 to 3100 K) at 5.6 to 380 K/ps, at the stated density. Of several coolings of each, the amorphous one of lowest energy was annealed by the learned potential PET-MAD. The amorphous ones were 5 from NEP89 and 1 from the NEP fitted to PBEsol. VASP, in r²SCAN+rVV10 without spin, then relaxed each glass's atoms at 0 K. Springs hindered gas molecules from forming while it was hot. The density is an input. So fast a quench leaves far more dangling bonds than a real film has, and the composition may really crystallise or unmix.", "cells": 6, "density": {"method": "It's an input.", "g_per_cm3": 2.28}, "pressure": {"method": "The static pressure at that density, in r²SCAN+rVV10 by our DFT code.", "known_error": "It was within 1.5 GPa of VASP's in 19 films. It depends on the quench, and isn't a prediction of a deposited film's stress.", "gpa": 0.1}, "thermal_conductivity": {"method": "Calculated by the harmonic theory of Allen and Feldman, in r²SCAN+rVV10 without spin, by our plane-wave PAW DFT code. That relaxed each cell's atoms again at its volume, to 0.003 eV/Å, and found its force constants by perturbation theory, at 500 eV and the k-point (¼, ¼, ¼). They were interpolated to 4×4×4 wavevectors, with the long-ranged forces of the Born charges. Those forces are left out in cells 1, 3, 4 and 5, where the filled and empty levels at that k-point, which may be a defect's, lie within 0.5 eV, and the levels there are smeared by 0.05 eV. A mode's diffusivity sums its couplings to the others by the heat flux, and we gave that sum's delta function a Gaussian's standard deviation of 1.1 to 1.2 meV, which is four spacings of the lower half of the modes. The modes have Bose–Einstein statistics, and the structure is frozen at every temperature. Anharmonicity, the long free paths of sound waves, any electrons' heat and a film's interfaces are left out.", "known_error": "It failed its check, and can read far too low. For 17 films of silicon nitride, silicon and carbon at room temperature, it gave a median 0.7 of the measured value, and 0.4 to 1.0 for eight in ten. It told them apart no better than one constant does. Hydrogenated silicon came out at a third of the measured value, and a bulk diamond-like carbon at under a tenth. Three carbon films read 0.8 to 1.5 at room temperature, and 0.4 to 0.9 at 100 K.", "numerical_tests": "In tests on ten networks' cells, more k-points moved the value at 300 K by 1% or less, and the Born charges' forces by up to 3%. Twice the atoms raised silicon's by 11%. VASP's force constants, with our own sum, agreed within about 1% in one cell.", "cautions": ["Some of these results are doubtful; see the notes after them."], "at_300_k_w_per_m_k": 0.704, "its_standard_error_over_the_cells": 0.005, "by_cell_at_300_k_w_per_m_k": {"1": 0.72, "2": 0.699, "3": 0.712, "4": 0.709, "5": 0.697, "6": 0.685}, "thermal_diffusivity_at_300_k_mm2_per_s": 0.408, "by_temperature_w_per_m_k": {"100 K": 0.412, "150 K": 0.547, "200 K": 0.626, "250 K": 0.674, "300 K": 0.704, "400 K": 0.737, "500 K": 0.754, "600 K": 0.764}, "notes_on_the_results": {"cautions": ["In cell 1, halving or doubling the Gaussian changes the value at 300 K by 10%.", "In every cell, halving or doubling the Gaussian changes the value at 100 K by 12 to 17%."]}}, "minimum_thermal_conductivity": {"method": "Cahill and Pohl's formula, for comparison, with the speeds of sound from Voigt's averages of VASP's r²SCAN+rVV10 elastic constants. For those a learned potential proposed how the ions follow a strain.", "known_error": "For 17 films, the value at 300 K was a median 0.75 of the measured one, and 0.55 to 1.5 for eight in ten. It told them apart no better than one constant does.", "longitudinal_and_transverse_speeds_km_per_s": [7.65, 4.42], "at_300_k_w_per_m_k": 1.1, "at_high_temperature_w_per_m_k": 1.4}, "thermodynamics": {"method": "Our harmonic sums over the same r²SCAN+rVV10 modes of our DFT code, at constant volume.", "known_error": "They weren't checked against measurements. They leave out anharmonicity, expansion, the glass transition and the configurational entropy.", "heat_capacity_j_per_g_k": {"100 K": 0.285, "150 K": 0.455, "200 K": 0.588, "250 K": 0.685, "300 K": 0.755, "400 K": 0.846, "500 K": 0.9, "600 K": 0.934}, "vibrational_entropy_at_300_k_j_per_k_and_mole_of_atoms": 17.5, "zero_point_energy_mev_per_atom": 81.9}, "vibrations": {"method": "Our sums over the same harmonic r²SCAN+rVV10 modes and Allen–Feldman diffusivities of our DFT code, with the cells pooled. A participation ratio is 1 where all atoms share a mode's energy equally.", "known_error": "They weren't checked against measurements. In four cells of various glasses, VASP's wavenumbers agreed within about 5 cm⁻¹ (root mean square). So small a cell describes the lowest band poorly, and overstates a localised mode's participation ratio.", "columns": ["per cent of the modes", "their mean diffusivity in mm²/s", "per cent of the conductivity at 300 K", "their mean participation ratio at Γ", "per cent of the infrared intensity at Γ, by the Born charges of cells 2 and 6"], "by_wavenumber_per_cm": {"0 to 100": [3.8, 1.461, 18.5, 0.38, 0.2], "100 to 200": [21.4, 0.577, 40.1, 0.47, 1.1], "200 to 300": [12.9, 0.509, 19.8, 0.44, 1.3], "300 to 400": [15.7, 0.323, 13.8, 0.42, 2.8], "400 to 500": [20.2, 0.136, 6.5, 0.32, 4.8], "500 to 600": [9.7, 0.052, 1.0, 0.15, 5.5], "600 to 700": [3.5, 0.021, 0.1, 0.04, 6.0], "700 to 800": [3.2, 0.015, 0.1, 0.04, 16.3], "800 to 900": [3.8, 0.023, 0.1, 0.05, 31.8], "900 to 1000": [2.1, 0.013, 0.0, 0.04, 8.9], "1000 to 1100": [0.3, 0.001, 0.0, 0.02, 1.0], "1100 to 1200": [0.2, 0.0, 0.0, 0.02, 0.5], "1200 to 1300": [0.1, 0.0, 0.0, 0.02, 0.7], "1400 to 1500": [0.1, 0.05, 0.0, 0.01, 8.5], "1700 to 1800": [0.1, 0.0, 0.0, 0.01, 0.0], "1900 to 2000": [0.1, 0.001, 0.0, 0.01, 1.4], "2000 to 2100": [1.0, 0.0, 0.0, 0.01, 4.7], "2100 to 2200": [1.5, 0.002, 0.0, 0.01, 3.5], "2200 to 2300": [0.4, 0.0, 0.0, 0.01, 0.8], "3400 to 3500": [0.2, 0.0, 0.0, 0.01, 0.1]}}, "run_times": ["r²SCAN+rVV10 relaxation, perturbation theory and Allen–Feldman sums in our DFT code, 4 runs (105 to 106 atoms): 711 to 1,679 s each on 16 vCPUs (AMD EPYC).", "r²SCAN+rVV10 relaxation, perturbation theory with a field and Allen–Feldman sums in our DFT code, 2 runs (105 atoms): 985 to 1,027 s each on 16 vCPUs (AMD EPYC)."]}